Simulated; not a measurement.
{"formula": "La2PdGe2", "space_group": "C2/m", "property": "orbital make-up of the electronic states", "method": {"name": "r²SCAN, with Löwdin's projections of the states", "program": "our DFT code", "known_error": "In our tests on 61 crystals, our DFT code and VASP agreed within 0.05 eV on a centre and 1 point on a share nine times in ten, but another choice of orbitals often changes a share by 10 to 60% of itself, and typically moves a centre by 0.1 eV, or by 0.3 for an early metal's d and 0.7 for a metal's p."}, "notes": ["Our DFT code projects the states on free atoms' orbitals, made orthogonal by Löwdin's method, and our own script averages over energy, so counts and shares are approximate.", "A shell's centre is the mean energy of the middle 80% of its filled states, over all its element's atoms, and its marks are the means around their 10% and 90% points. Its count includes its share of the bonds, so a formally empty shell has one too.", "Energies are from the Fermi level, and states are counted down to −12 eV, or −17 for La 5d, Ge 4s and Ge 4p. A shell may have gaps between its marks, so its centre is a mean and needn't be a level. Weight in a distant band can pull a mark far out, and the centre too.", "Densities of states are of both spins, and are converged to about 5%, except beside narrow peaks and in dips. Those at the Fermi level are averaged over about 0.1 eV, so beside a steep edge they take in its tail.", "The rest of the states lies in shells that aren't named, such as most elements' outer s, or in no orbital, as between the atoms. Most metals' empty p shells aren't projected on, so their neighbours' counts and shares take in part of that weight.", "The d shell of La is wide enough to take in part of the neighbours' states, so its weight in the filled states and at the Fermi level can be too high.", "The f shell of La is empty in the free atom, so its count is mixed in from other states, and its weight in the filled states and at the Fermi level depends much on the projection."], "values": {"filled_shells": {"La 5d": {"electrons_per_atom": 2.0, "centre_eV": -2.36, "lower_mark_eV": -6.9, "upper_mark_eV": -0.5}, "La 4f": {"electrons_per_atom": 0.2, "centre_eV": -1.73, "lower_mark_eV": -4.7, "upper_mark_eV": -0.4}, "Pd 4d": {"electrons_per_atom": 9.2, "centre_eV": -3.46, "lower_mark_eV": -4.2, "upper_mark_eV": -2.1}, "Ge 4s": {"electrons_per_atom": 1.4, "centre_eV": -8.49, "lower_mark_eV": -9.9, "upper_mark_eV": -5.1}, "Ge 4p": {"electrons_per_atom": 2.9, "centre_eV": -2.31, "lower_mark_eV": -4.8, "upper_mark_eV": -0.7}}, "states_at_the_fermi_level_per_eV_per_atom": 0.39, "mean_states_per_eV_per_atom_in_ranges_from_the_fermi_level": {"−1.5 to 0 eV": 0.58, "−0.3 to 0 eV": 0.3, "0 to 0.3 eV": 0.75, "0 to 1.5 eV": 0.62}, "shares_at_the_fermi_level_percent": {"La 5d": 62, "Ge 4p": 17, "Pd 4d": 6, "La 4f": 5, "Ge 4s": 1, "the rest": 8}, "states_at_the_fermi_level_per_eV_per_atom_of_its_element": {"La 5d": 0.61, "La 4f": 0.05, "Pd 4d": 0.13, "Ge 4s": 0.012, "Ge 4p": 0.17}}, "structure": {"cell": {"a": 11.152, "b": 4.422, "c": 11.366, "beta": 117.81}, "sites": [["La", "4i", 0.0905, 0, 0.3934], ["La", "4i", 0.2948, 0, 0.8565], ["Pd", "4i", 0.4305, 0, 0.1854], ["Ge", "4i", 0.0304, 0, 0.9078], ["Ge", "4i", 0.3787, 0, 0.3903]], "relaxed_in": "r²SCAN", "starting_structure": "a calculated one from the Alexandria database"}, "ground_state": {"method": "r²SCAN", "program": "our DFT code", "energy_above_hull_meV_per_atom": 5, "magnetic_order": "none"}, "notes_on_the_results": {"notes": ["Within 1.5 eV of the Fermi level the density of states, per eV and atom and averaged over about 0.1 eV, is highest (0.97) at −1.20 eV. It stays above half of that from −2.73 to −0.93 eV, which reaches beyond those 1.5 eV. Within 1.5 eV of the Fermi level it is lowest (0.31) at −0.10 eV."]}, "run_times": {"this_property": ["Our DFT code, r²SCAN single point with density of states (10 atoms, 9×9×9 k-mesh, 16×16×16 k-mesh for the density of states): 2.4 min on 16 vCPUs (AMD EPYC)."]}}